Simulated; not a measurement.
{"formula": "C12H14FeN2O2S2", "space_group": "P-1", "property": "relaxed structure and formation energy", "method": {"name": "r²SCAN+rVV10", "program": "dft", "known_error": "On molecular and organic crystals with hydrogen in our tests, none with a Hubbard U, it put 14 formation energies 0.1 eV per atom below their measured enthalpies, and made volumes 5% too small, on average. Its competing phases and elements may have used any of our builds. Put on one zero, their energies agreed within 0.13 meV per atom in nine of ten, but about one magnetic run in fifty ended in another state."}, "notes": ["The hull is built from a list of measured and predicted phases of these elements, in the same method. Most of those were relaxed by a learned potential and then loosely by DFT, which in a few left the potential's cell as it was.", "In our tests the cohesive energies of 22 transition metals missed by 0.4 eV per atom on average, and a compound carries its elements' errors in proportion.", "The formation energy leaves out zero-point energy, which matters with so much hydrogen.", "The cohesive energy is relative to free atoms, and not to free molecules.", "An organic compound can lie far above the hull and still keep, since its bonds change only over high barriers.", "The groups are judged by their atoms' distances, and leave out bonds to metals.", "A label such as N1 counts that element's sites, in the structure's order.", "Our list of phases has no other structure of this formula, so none was compared.", "In a crystal of molecules, the gap in r²SCAN+rVV10 was typically 35 to 45% narrower than by G₀W₀ in our tests."], "structure": {"cell": {"a": 7.009, "b": 7.359, "c": 13.428, "alpha": 90.08, "beta": 95.41, "gamma": 109.66}, "sites": [["N", "2i", 0.1604, 0.0462, 0.172], ["N", "2i", 0.1783, 0.2672, 0.3351], ["H", "2i", 0.0217, 0.6925, -0.0064], ["H", "2i", -0.0054, 0.5237, 0.2258], ["H", "2i", 0.1011, 0.751, 0.7449], ["H", "2i", 0.0628, 0.467, 0.4], ["H", "2i", 0.1237, 0.9279, 0.656], ["H", "2i", 0.092, 0.1685, 0.4775], ["H", "2i", 0.1194, 0.8887, 0.3776], ["H", "2i", 0.2155, 0.7198, 0.2671], ["H", "2i", 0.2926, 0.9401, 0.4878], ["H", "2i", 0.3181, 0.3592, 0.9457], ["H", "2i", 0.3228, 0.9515, 0.0747], ["H", "2i", 0.3409, 0.1526, 0.8037], ["H", "2i", 0.3294, 0.5494, 0.3929], ["H", "2i", 0.3561, 0.2891, 0.4721], ["Fe", "2i", 0.3928, 0.2652, 0.2412], ["C", "2i", 0.0057, 0.7817, 0.0541], ["C", "2i", 0.0216, 0.9848, 0.7939], ["C", "2i", 0.028, 0.8498, 0.7126], ["C", "2i", 0.1732, 0.928, 0.0983], ["C", "2i", 0.1831, 0.2468, 0.9121], ["C", "2i", 0.155, 0.5634, 0.2544], ["C", "2i", 0.1966, 0.1304, 0.8338], ["C", "2i", 0.1824, 0.4694, 0.3522], ["C", "2i", 0.2197, 0.1848, 0.4328], ["C", "2i", 0.2555, -0.0032, 0.416], ["C", "2i", 0.4119, 0.5539, 0.6905], ["C", "2i", 0.4449, 0.7397, 0.8481], ["O", "2i", 0.2797, 0.4367, 0.6452], ["O", "2i", 0.3379, 0.7408, 0.908], ["S", "2i", 0.2934, 0.4992, 0.1589], ["S", "2i", 0.4719, 0.0418, 0.343]], "relaxed_in": "r²SCAN+rVV10", "before_relaxation": {"source": "a measured one from the Crystallography Open Database", "space_group": "P-1", "cell": {"a": 7.152, "b": 7.691, "c": 13.464, "alpha": 91.66, "beta": 95.13, "gamma": 109.73}, "sites": [["N", "2i", 0.1624, 0.0539, 0.1736], ["N", "2i", 0.1853, 0.2741, 0.3348], ["H", "2i", 0.0173, 0.7065, 0.0104], ["H", "2i", 0.0397, 0.5394, 0.2362], ["H", "2i", 0.0772, 0.748, 0.7444], ["H", "2i", 0.0892, 0.4722, 0.3936], ["H", "2i", 0.1017, 0.8945, 0.6635], ["H", "2i", 0.1081, 0.1736, 0.4689], ["H", "2i", 0.1448, 0.9257, 0.3773], ["H", "2i", 0.242, 0.6979, 0.2716], ["H", "2i", 0.2891, 0.9687, 0.477], ["H", "2i", 0.2908, 0.3309, 0.9326], ["H", "2i", 0.2919, 0.9424, 0.0797], ["H", "2i", 0.3071, 0.1313, 0.804], ["H", "2i", 0.3221, 0.539, 0.3935], ["H", "2i", 0.3375, 0.2843, 0.471], ["Fe", "2i", 0.3914, 0.2663, 0.2411], ["C", "2i", 0.0057, 0.7867, 0.0606], ["C", "2i", 0.0156, 0.9732, 0.7915], ["C", "2i", 0.0184, 0.8328, 0.7139], ["C", "2i", 0.1689, 0.9297, 0.1021], ["C", "2i", 0.1765, 0.2361, 0.9051], ["C", "2i", 0.1796, 0.5651, 0.2586], ["C", "2i", 0.1863, 0.1162, 0.8295], ["C", "2i", 0.1963, 0.4706, 0.3545], ["C", "2i", 0.223, 0.1959, 0.4316], ["C", "2i", 0.2617, 0.0168, 0.4137], ["C", "2i", 0.4105, 0.556, 0.692], ["C", "2i", 0.4497, 0.7414, 0.8493], ["O", "2i", 0.2775, 0.4422, 0.6502], ["O", "2i", 0.3467, 0.7437, 0.909], ["S", "2i", 0.2972, 0.4887, 0.1602], ["S", "2i", 0.4738, 0.0599, 0.3421]]}}, "values": {"formation_energy_eV_per_atom": -0.173, "energy_above_hull_meV_per_atom": 211, "cohesive_energy_eV_per_atom": 4.77, "band_gap_eV": 2.08, "gap_is_direct": false, "least_direct_gap_eV": 2.11, "density_g_per_cm3": 1.73, "volume_Å3_per_atom": 9.83, "magnetic_order": "none", "covalent_groups_of_non_metals_per_formula_unit": {"C10H14N2S2": 1, "CO": 2}, "dimensions_of_bonding": 0, "is_polar": false, "nearest_neighbours_Å": {"H–C": 1.08, "C–O": 1.15, "N–C": 1.34, "Fe–C": 1.74, "C–S": 1.82}, "neighbours": {"N1": "2 C at 1.34 and 1.35 Å (118° apart) and 1 Fe at 2.01 Å", "N2": "3 C (2 at 1.49 and 1 at 1.50 Å) and 1 Fe at 2.05 Å", "H1, H2, H3, H4, H5, H6, H7, H8, H9, H10, H11, H12, H13 and H14": "1 C at 1.08 to 1.10 Å", "Fe": "2 C at 1.74 Å (90° apart), 2 N at 2.01 and 2.05 Å and 2 S at 2.31 Å [FeC₂N₂S₂ octahedron, uneven bonds, angles 83 to 96°]", "C1, C5 and C7": "1 H at 1.08 to 1.09 Å and 2 C at 1.38 to 1.39 Å (C–C–C 119°)", "C2": "1 N at 1.34 Å and 2 C at 1.39 and 1.49 Å", "C3, C8 and C9": "2 H at 1.09 to 1.10 Å (106 to 108° apart), 1 C at 1.49 to 1.51 Å and 1 N at 1.49 to 1.50 Å (C–C–N 110 to 113°)", "C4": "1 H at 1.08 Å, 1 N at 1.35 Å and 1 C at 1.38 Å (N–C–C 123°)", "C6 and C10": "2 H at 1.09 to 1.10 Å (108° apart), 1 C at 1.51 Å and 1 S at 1.82 to 1.83 Å (C–C–S 109 to 111°)", "C11 and C12": "1 O at 1.15 Å and 1 Fe at 1.74 Å (O–C–Fe 178 to 179°)", "O1 and O2": "1 C at 1.15 Å", "S1 and S2": "1 C at 1.82 to 1.83 Å and 1 Fe at 2.31 Å (C–S–Fe 96 to 100°)"}, "lowest_mixture_of_other_formulas": [{"formula": "C", "share_of_atoms": 0.341}, {"formula": "NH4FeS2", "space_group": "C2/m", "share_of_atoms": 0.242, "formation_energy_eV_per_atom": -0.474, "structure_is_from": "our own calculations"}, {"formula": "NH3·H2O", "space_group": "Pbca", "share_of_atoms": 0.212, "formation_energy_eV_per_atom": -0.675}, {"formula": "CH4", "space_group": "I-43m", "share_of_atoms": 0.114, "formation_energy_eV_per_atom": -0.258, "structure_is_from": "the Materials Project"}, {"formula": "H2O", "space_group": "R-3", "share_of_atoms": 0.091, "formation_energy_eV_per_atom": -1.067, "structure_is_from": "the Materials Project"}], "energy_above_that_mixture_meV_per_atom": 211}, "measured": ["Measured at an unlisted temperature: a = 7.152 Å, b = 7.691 Å, c = 13.464 Å, α = 91.66°, β = 95.13° and γ = 109.73° (Wang et al., Chemical communications (Cambridge, England), 2008; COD 7103268). The relaxed volume is 6.3% smaller. In the measured cell, the relaxed fractional coordinates put every atom but H within 0.18 Å of its measured place, and every H within 0.33 Å. A measured place of H is often rough, above all where it was found with X-rays, which hardly see H and put it too near the atom that it is bonded to."], "notes_on_the_results": {"notes": ["DFT reaches this structure both by itself and after a learned potential has taken the relaxation's first steps. No distortion of lower symmetry was looked for, except any that an order of spins or orbitals brings, so the crystal may be unstable against one.", "Its volume ends 6% smaller than in the measured structure from which it began. The calculation leaves out thermal and zero-point expansion.", "The strongest bonds, judged by their lengths, form separate FeC₁₂O₂N₂H₁₄S₂ groups, and the shortest contact between those is H–H at 2.22 Å. Between atoms other than H it is C–O at 3.27 Å.", "The formation energy is relative to N₂ molecules, H₂ molecules, ferromagnetic bcc Fe, graphite, O₂ molecules and orthorhombic S₈.", "No moments survive from a start with parallel spins.", "The band gap is indirect, from Γ to the zone-boundary point k = (0.5, 0, −0.5). The least direct gap lies at the zone-boundary point k = (0.5, 0, −0.5). Here k is in the reciprocal axes of the conventional cell."]}, "run_times": {"relaxation_and_ground_state": ["The learned potential PET-OMat, first guess at the structure, which DFT may not use (66 atoms): 46 s on 4 vCPUs (AMD EPYC).", "r²SCAN+rVV10 single point, 2 runs (66 atoms, 18 k-points, spin-polarised): 18 to 25 s each on 16 vCPUs (AMD EPYC).", "r²SCAN+rVV10 relaxation, 4 runs (66 atoms): from 16 s (18 k-points, 2 steps) to 91 s (18 k-points, 15 steps) on 16 vCPUs, summing to 3.0 min.", "r²SCAN+rVV10 single point with band energies, 2 runs (66 atoms, 18 k-points): 14 s (bands at 46 k-points) and 43 s (bands at 87 k-points) on 16 vCPUs.", "Together these used 77 vCPU-minutes."]}}